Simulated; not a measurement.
{"series": "A metal's adatom takes a ligand from the terrace and desorbs (the metal and its face: Al on Al(111); the element that it takes: Cl; the atoms of that element that it already has: 2; its other ligands, which are O atoms: 0)", "what_changes": "the atoms of that element on the cell's terrace", "about": "These values are gathered from the members' own records, and the series may have further members that aren't given here. A pair of members is compared in the methods that have both. The methods disagree on it if two put it in opposite orders, each by more than any stated margin, and it's otherwise too close to tell if one is within that margin. Signs are counted likewise. A percentage is null where the mean size is within the margin. Agreement between methods doesn't show that they're right.", "quantities": [{"quantity": "the barrier to the ligand's uptake, from the lowest earlier minimum, in eV", "methods_and_checks": ["Plane-wave PAW DFT on slabs in the DFT code, with no zero-point terms. A learned potential proposed the structures, r²SCAN+rVV10 converged them, and any other method is a single point on those. This sort of step hasn't been checked against measurements. In a related check of 14 measured bonds of H, O, Cl and I atoms to metals, r²SCAN+rVV10 overbound by a mean 12% (28% in the four with a halogen), where RPBE erred by 5%. RPBE has no dispersion term, so can put a state that dispersion binds, as it does a large adsorbed molecule, far too high. The methods' agreement is therefore also counted without it. Each member's path starts from just one arrangement. So a difference of several tenths of an eV, or as much as a barrier itself, may only reflect the side from which the ligand comes, or a missed path."], "members": [{"member": "1", "r²SCAN+rVV10": 0.11, "rev-vdW-DF2": 0.07, "RPBE": 0.09}, {"member": "4", "note": "Its path ends 0.17 eV above the lowest adsorbed product found.", "r²SCAN+rVV10": 0.08, "rev-vdW-DF2": 0.04, "RPBE": 0.03}, {"member": "6", "note": "Its path ends 0.30 eV above the lowest adsorbed product found.", "r²SCAN+rVV10": 0.04, "rev-vdW-DF2": 0.01, "RPBE": -0.01}], "agreement": {"margin": 0.03, "all methods but RPBE": {"on_each_member's_sign": {"agree": 2, "disagree": 0, "too_close_to_tell": 1}, "on_each_pair's_order": {"agree": 1, "disagree": 0, "too_close_to_tell": 2}}, "all methods": {"on_each_member's_sign": {"agree": 1, "disagree": 0, "too_close_to_tell": 2}, "on_each_pair's_order": {"agree": 1, "disagree": 0, "too_close_to_tell": 2}}, "rev-vdW-DF2 against r²SCAN+rVV10": {"on_each_member's_sign": {"agree": 2, "disagree": 0, "too_close_to_tell": 1}, "on_each_pair's_order": {"agree": 1, "disagree": 0, "too_close_to_tell": 2}, "mean_difference": -0.0367, "mean_absolute_difference_as_percent_of_the_mean_size": 47.8, "mean_absolute_difference_in_changes_between_members_as_percent_of_their_mean_size": 14.3}, "RPBE against r²SCAN+rVV10": {"on_each_member's_sign": {"agree": 1, "disagree": 0, "too_close_to_tell": 2}, "on_each_pair's_order": {"agree": 2, "disagree": 0, "too_close_to_tell": 1}, "mean_difference": -0.04, "mean_absolute_difference_as_percent_of_the_mean_size": 52.2, "mean_absolute_difference_in_changes_between_members_as_percent_of_their_mean_size": 42.9}}}, {"quantity": "the reaction energy of the ligand's uptake, to the lowest adsorbed product found, in eV", "methods_and_checks": ["Plane-wave PAW DFT on slabs in the DFT code, with no zero-point terms. A learned potential proposed the structures, r²SCAN+rVV10 converged them, and any other method is a single point on those. This sort of step hasn't been checked against measurements. In a related check of 14 measured bonds of H, O, Cl and I atoms to metals, r²SCAN+rVV10 overbound by a mean 12% (28% in the four with a halogen), where RPBE erred by 5%. RPBE has no dispersion term, so can put a state that dispersion binds, as it does a large adsorbed molecule, far too high. The methods' agreement is therefore also counted without it."], "members": [{"member": "1", "r²SCAN+rVV10": -0.33, "rev-vdW-DF2": -0.26, "RPBE": -0.25}, {"member": "4", "r²SCAN+rVV10": -0.46, "rev-vdW-DF2": -0.4, "RPBE": -0.44}, {"member": "6", "r²SCAN+rVV10": -0.59, "rev-vdW-DF2": -0.53, "RPBE": -0.57}], "agreement": {"margin": 0.03, "all methods but RPBE": {"on_each_member's_sign": {"agree": 3, "disagree": 0}, "on_each_pair's_order": {"agree": 3, "disagree": 0}}, "all methods": {"on_each_member's_sign": {"agree": 3, "disagree": 0}, "on_each_pair's_order": {"agree": 3, "disagree": 0}}, "rev-vdW-DF2 against r²SCAN+rVV10": {"on_each_member's_sign": {"agree": 3, "disagree": 0}, "on_each_pair's_order": {"agree": 3, "disagree": 0}, "mean_difference": 0.0633, "mean_absolute_difference_as_percent_of_the_mean_size": 13.8, "mean_absolute_difference_in_changes_between_members_as_percent_of_their_mean_size": 3.8}, "RPBE against r²SCAN+rVV10": {"on_each_member's_sign": {"agree": 3, "disagree": 0}, "on_each_pair's_order": {"agree": 3, "disagree": 0}, "mean_difference": 0.04, "mean_absolute_difference_as_percent_of_the_mean_size": 8.7, "mean_absolute_difference_in_changes_between_members_as_percent_of_their_mean_size": 23.1}}}, {"quantity": "the desorption energy of the lowest adsorbed product found, in eV", "methods_and_checks": ["Plane-wave PAW DFT on slabs in the DFT code, with no zero-point terms. A learned potential proposed the structures, r²SCAN+rVV10 converged them, and any other method is a single point on those. This sort of step hasn't been checked against measurements. In a related check of 14 measured bonds of H, O, Cl and I atoms to metals, r²SCAN+rVV10 overbound by a mean 12% (28% in the four with a halogen), where RPBE erred by 5%. RPBE has no dispersion term, so can put a state that dispersion binds, as it does a large adsorbed molecule, far too high. The methods' agreement is therefore also counted without it."], "members": [{"member": "1", "r²SCAN+rVV10": 1.19, "rev-vdW-DF2": 1.22, "RPBE": 0.42}, {"member": "4", "r²SCAN+rVV10": 1.16, "rev-vdW-DF2": 1.17, "RPBE": 0.16}, {"member": "6", "r²SCAN+rVV10": 1.15, "rev-vdW-DF2": 1.18, "RPBE": 0.01}], "agreement": {"margin": 0.03, "all methods but RPBE": {"on_each_member's_sign": {"agree": 3, "disagree": 0}, "on_each_pair's_order": {"agree": 1, "disagree": 0, "too_close_to_tell": 2}}, "all methods": {"on_each_member's_sign": {"agree": 2, "disagree": 0, "too_close_to_tell": 1}, "on_each_pair's_order": {"agree": 1, "disagree": 0, "too_close_to_tell": 2}}, "rev-vdW-DF2 against r²SCAN+rVV10": {"on_each_member's_sign": {"agree": 3, "disagree": 0}, "on_each_pair's_order": {"agree": 1, "disagree": 0, "too_close_to_tell": 2}, "mean_difference": 0.0233, "mean_absolute_difference_as_percent_of_the_mean_size": 2.0, "mean_absolute_difference_in_changes_between_members_as_percent_of_their_mean_size": null}, "RPBE against r²SCAN+rVV10": {"on_each_member's_sign": {"agree": 2, "disagree": 0, "too_close_to_tell": 1}, "on_each_pair's_order": {"agree": 1, "disagree": 0, "too_close_to_tell": 2}, "mean_difference": -0.97, "mean_absolute_difference_as_percent_of_the_mean_size": 83.1, "mean_absolute_difference_in_changes_between_members_as_percent_of_their_mean_size": null}}}, {"quantity": "the reaction energy, to the product in the gas, in eV", "methods_and_checks": ["Plane-wave PAW DFT on slabs in the DFT code, with no zero-point terms. A learned potential proposed the structures, r²SCAN+rVV10 converged them, and any other method is a single point on those. This sort of step hasn't been checked against measurements. In a related check of 14 measured bonds of H, O, Cl and I atoms to metals, r²SCAN+rVV10 overbound by a mean 12% (28% in the four with a halogen), where RPBE erred by 5%. RPBE has no dispersion term, so can put a state that dispersion binds, as it does a large adsorbed molecule, far too high. The methods' agreement is therefore also counted without it."], "members": [{"member": "1", "r²SCAN+rVV10": 0.86, "rev-vdW-DF2": 0.96, "RPBE": 0.17}, {"member": "4", "r²SCAN+rVV10": 0.7, "rev-vdW-DF2": 0.77, "RPBE": -0.27}, {"member": "6", "r²SCAN+rVV10": 0.56, "rev-vdW-DF2": 0.65, "RPBE": -0.56}], "agreement": {"margin": 0.03, "all methods but RPBE": {"on_each_member's_sign": {"agree": 3, "disagree": 0}, "on_each_pair's_order": {"agree": 3, "disagree": 0}}, "all methods": {"on_each_member's_sign": {"agree": 1, "disagree": 2}, "on_each_pair's_order": {"agree": 3, "disagree": 0}}, "rev-vdW-DF2 against r²SCAN+rVV10": {"on_each_member's_sign": {"agree": 3, "disagree": 0}, "on_each_pair's_order": {"agree": 3, "disagree": 0}, "mean_difference": 0.0867, "mean_absolute_difference_as_percent_of_the_mean_size": 12.3, "mean_absolute_difference_in_changes_between_members_as_percent_of_their_mean_size": 10.0}, "RPBE against r²SCAN+rVV10": {"on_each_member's_sign": {"agree": 1, "disagree": 2}, "on_each_pair's_order": {"agree": 3, "disagree": 0}, "mean_difference": -0.927, "mean_absolute_difference_as_percent_of_the_mean_size": 131.1, "mean_absolute_difference_in_changes_between_members_as_percent_of_their_mean_size": 143.3}}}]}